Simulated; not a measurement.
{"formula": "CrPt3", "space_group": "Pm-3m", "property": "surface energy and work function", "of": {"face": "(1 0 0)", "terminations": ["2 Pt, with CrPt at 1.95 Å beneath it as cut", "CrPt, with 2 Pt at 1.97 Å and CrPt at 3.95 Å beneath it as cut"]}, "method": {"name": "r²SCAN on a slab", "program": "dft", "known_error": "In our r²SCAN tests on four faces of Fe and Ni, work functions were 0.25 to 1.0 eV too low, and Fe's mean surface energy matched measurement; other magnets' are untested."}, "notes": ["The slab was started in the crystal's magnetic order, and no other was tried at the face.", "The surface stress is rough: in our test on one face of a metal, it went from 0.8 to 1.9 N/m with the mesh and the thickness.", "The moments are sizes, for each element's outermost atoms, however deep those lie. Each is within a sphere whose radius is about 0.4 of its atom's shortest bond, so a change in that bond at the face changes the value by that alone.", "The cut breaks 26.4 Cr–Pt (2.74 Å) and 26.4 Pt–Pt (2.77 Å) bonds per nm², for the two new faces together.", "The slab's two sides differ, so its energy and stress are their means, and any pair of numbers is in the order of the terminations.", "The slab is bare and stoichiometric. A learned potential (PET-OMat) chose its cut and starting positions, from which r²SCAN relaxed it, with its middle held. A reconstruction may have been missed, and no other thickness was tried.", "The values leave out spin–orbit coupling.", "The remaining notes are on the crystal's structure and ground state.", "A non-collinear magnetic order, of which none was calculated, may be lower.", "r²SCAN can give a metal moments that are too large, or that the real one lacks, and can choose the wrong order."], "caution": "The crystal's structure or ground state is in some doubt; see the notes after the results.", "values": {"mean_surface_energy_J_per_m2": 2.22, "work_function_eV": [5.41, 4.88], "mean_tensile_surface_stress_averaged_over_directions_N_per_m": 2.1, "outer_atoms_move_out_from_slab_middle_A": [{"Pt": -0.09}, {"Pt": -0.04, "Cr": 0.01}], "moment_within_spheres_of_topmost_atoms_μB": [{"Cr": 2.96}, {"Cr": 3.61}], "their_moment_within_spheres_in_the_crystal_μB": [{"Cr": 3.14}, {"Cr": 3.14}]}, "structure": {"cell": {"a": 3.9}, "sites": [["Cr", "1a", 0, 0, 0], ["Pt", "3c", 0, 0.5, 0.5]], "relaxed_in": "r²SCAN", "starting_structure": "a measured one from the Crystallography Open Database", "slab": {"atoms": 16, "thickness_A": 15.7, "surface_cell": {"a": 3.89, "b": 3.89, "gamma": 90.0}}}, "ground_state": {"method": "r²SCAN", "program": "dft", "energy_above_hull_meV_per_atom": 0, "magnetic_order": "antiferromagnetic", "kind_of_order_is_decided_in_this_method": false}, "notes_on_the_results": {"notes": ["Another cut of this face gives 2.23 J/m², as the mean of its two sides.", "The remaining notes are on the crystal's structure and ground state.", "Learned potentials relaxed some other structures of this formula and put them higher, and DFT didn't calculate them, so one may still be lower.", "The magnetic order is undecided, since the lowest states are too close to rank with confidence.", "In its magnetic order, a distortion strains the crystal by up to 0.5% and shifts atoms by up to 0.04 Å, which is averaged out in the structure that is given."]}, "run_times": {"this_property": ["The learned potential PET-OMat, first guess at the structure, which DFT may not use (16 atoms): 10 s on 4 vCPUs (Intel Xeon).", "The learned potential PET-OMat, screening and relaxations of candidate slabs, 3 runs (at most 96 atoms): from 24 s (1 face) to 45 s (5 faces) on 16 vCPUs, summing to 97 s.", "r²SCAN relaxation in a fixed cell, 4 runs (spin-polarised, cell with vacuum, 4 steps): from 77 s (16 atoms, 100 k-points) to 83 min (80 atoms, 14 k-points) on 16 vCPUs (AMD EPYC), summing to 1.9 h.", "r²SCAN single point, 2 runs (spin-polarised, cell with vacuum): 11 min (64 atoms, 40 k-points) and 20 min (80 atoms, 30 k-points) on 32 vCPUs (AMD EPYC).", "r²SCAN single point, 5 runs (16 atoms, spin-polarised): from 46 s (196 k-points, cell with vacuum) to 19 min (870 k-points) on 16 vCPUs, summing to 27 min.", "Together these used 55 vCPU-hours.", "These runs were for 4 cuts of its faces together."]}}